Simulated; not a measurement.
{"formula": "Cu2GaAlO4", "space_group": "P-3m1", "property": "point defect", "of": {"defect": "Ho on Cu's site"}, "method": {"name": "r²SCAN supercell at one k-point, searched from several starting structures in PBEsol, corrected for its size, and set against HSE06's band edges, with the 4f electrons of Ho held in the core, as many as Ho³⁺ has", "program": "VASP 6.6.1, with our DFT code for the band edges and the permittivity, and pydefect 0.10.1 for the correction", "known_error": "This sort of defect wasn't checked systematically, but donors' levels deeper than 0.1 eV were 0.4 eV from measured ones on average, and anion vacancies' 0.6 eV; any level at which the 4f shell of Ho gains or loses an electron is missing, and so is any charge that needs one; formation energies were 0.5 eV off for Schottky and Frenkel pairs, nearly all in halides, and a like calculation of neutral oxygen vacancies was 0.8 eV off."}, "notes": ["Charges from +2 to 0 were calculated, in a supercell of 96 atoms whose images lie 10.1 Å apart. There, at one mean-value k-point, away from Γ, VASP relaxed eleven defect structures with PBEsol, and then, with r²SCAN, the best at each charge that the defect held. A relaxation stops, often at its first step in the second functional, once it is predicted to gain under 4 meV more in the first or 8 meV in the second, and that gain is counted. One that runs out of steps may have up to 50 meV left. The size correction (after Kumagai and Oba) uses a static permittivity of 6.8 to 10.7 by axis.", "O₂ is taken as no richer than at 1000 K and 1 bar, and all else is at 0 K.", "The remaining notes are on the crystal's structure and ground state.", "r²SCAN binds monovalent Cu in oxides too weakly against divalent Cu and the metal, by about 0.1 eV for each Cu atom in our test against measurement. So it makes Cu₂O unstable against CuO and Cu, though the real one is stable.", "r²SCAN puts Cu's and Ag's filled d levels too high, so such a compound's gap is typically 0.8 to 1.5 eV too narrow, and can close."], "caution": "Some of these results are doubtful; see the notes after them.", "structure": {"cell": {"a": 2.905, "c": 11.375}, "sites": [["Cu", "2d", "1/3", "2/3", 0.2534], ["Ga", "1a", 0, 0, 0], ["Al", "1b", 0, 0, 0.5], ["O", "2d", "1/3", "2/3", 0.0905], ["O", "2d", "1/3", "2/3", 0.4167]], "relaxed_in": "r²SCAN", "starting_structure": "a calculated one from the Open Quantum Materials Database"}, "values": {"host_band_gap_eV": 2.89, "stable_charges": [2, 1, 0], "further_charges_may_be_stable": true, "transition_levels": [{"charges": "+2/+1", "above_valence_band_eV": 2.49, "below_conduction_band_eV": 0.4}, {"charges": "+1/0", "above_valence_band_eV": 2.55, "below_conduction_band_eV": 0.34}], "formation_energy_with_fermi_level_at_valence_band_top_eV": {"+2": 2.42, "+1": 4.91, "0": 7.46}, "formation_energy_with_fermi_level_in_mid_gap_eV": 5.3, "growth_for_these_energies": {"favours_the_defect": "most", "chemical_potentials_from_elements_at_0_K_eV": {"Ho": -7.83, "Cu": 0.0}, "in_equilibrium_with": ["the phases into which the crystal would decompose, in its place", "elemental Cu", "solid CuGaO₂ from the Materials Project", "solid Ga₂O₃ from the Materials Project", "solid Ho₃Ga₅O₁₂ from the Materials Project"]}, "unpaired_electrons_outside_4f_shells": {"+2": 0, "+1": 1, "0": 0}}, "ground_state": {"method": "r²SCAN", "program": "our DFT code", "energy_above_hull_meV_per_atom": 10, "magnetic_order": "none"}, "notes_on_the_results": {"notes": ["Aligned by the mean electrostatic potential, HSE06's valence-band top lies 0.84 eV below r²SCAN's, and its conduction-band bottom 0.31 eV above r²SCAN's, whose gap is 1.74 eV with the supercell's settings. Unless it is said below, a deep level stays put while those edges move, so its depth changes by that edge's shift.", "At a charge of +1 the electron has a wide orbital made of the band's own states, so that electron's energy is counted from the conduction-band bottom, and moves with it from r²SCAN to HSE06.", "At a charge of +2, it has 3 O at 2.14 to 2.60 Å, where Cu had 2 O at 1.86 Å, and lies 1.2 Å off the site. At a charge of +1, with one unpaired electron and 46% of the atoms' spin on one Ho and four Cu, it has 2 O at 2.15 Å, where Cu had 2 O at 1.86 Å, and lies 1.1 Å off the site. At a charge of 0, it has 2 O at 2.07 Å, where Cu had 2 O at 1.86 Å.", "These energies put the crystal 10 meV per atom above its competing phases of other formulas, which is within the functional's error, so it is taken as level with them, which narrows the chemical potentials' range or fixes them.", "The following capture's numbers are only for information, and aren't settled, since a carrier has a wide orbital, which so small a cell confines. At a charge of +1 the defect can capture a hole from the valence-band top, which frees 2.49 eV. The atoms then move, by 0.7 amu^½ Å in mass-weighted distance, and give 0.21 eV to phonons, so the emission peaks at 2.28 eV. Of that relaxation, 0.13 eV is the correction for the cell's size, mostly for the ions' polarisation beyond it. The motion and its forces are only those within the cell. They relax too little within the cell for the phonons' energy to be told from noise, but by a classical estimate the band is 0.24 eV wide at half its height at 300 K. As it came, that energy is 77 meV, for a Huang–Rhys factor of 2.7, which is only for information. The two states' parabolas cross 6.3 eV up, which is the classical barrier to capture without light. Any error in HSE06's gap passes into these energies.", "The 4f electrons of Ho are held in the core, so any band edge, level or trapping that they would bring is left out. No run was made at a negative charge, since the search stops where PBEsol shows no level of the defect's own for more electrons, so such a state isn't ruled out.", "The charge +1 is stable by only 0.03 eV, which is within this method's error, so it may not be stable at all. Only the nearest neighbours are listed, so longer bonds may be left out. HSE06 often makes so wide a gap too narrow, by a few tenths of an eV or, in the widest, by over 2 eV, so levels may lie further from one edge or both than is given, and one just inside the true gap may be missed. The edges' error also passes into the formation energies of charged states, and of those with a shallow or localised carrier."]}, "run_times": {"this_property": ["Our DFT code, r²SCAN single point (8 atoms, 128 k-points): 5 s on 4 vCPUs (AMD EPYC).", "Our DFT code, HSE06 single point with band energies (8 atoms, 128 k-points, bands at 3 k-points): 24 s on 16 vCPUs (AMD EPYC).", "Our DFT code, r²SCAN single point with band energies (8 atoms, 300 k-points, bands at 4 k-points): 7 s on 4 vCPUs (AMD EPYC).", "Our DFT code, r²SCAN DFPT Γ-point phonons, permittivity and Born charges with their ground state (8 atoms, 225 k-points, further k-points of its own for the field's response): 20 s on 16 vCPUs (AMD EPYC).", "pydefect, finite-size charge corrections, 10 runs: 2 to 3 s each on 4 vCPUs (AMD EPYC), summing to 27 s.", "Its runs, timed or not, include those on the perfect crystal, and any on an element, but not those behind its hull of competing phases."]}}